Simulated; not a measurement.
{"formula": "La3BeInS7", "space_group": "P6_3", "property": "phonon spectrum", "method": {"name": "harmonic phonons by finite displacements in r²SCAN", "program": "The DFT code for the forces and phonopy 4.13 for the interpolation, with our own scripts for the force constants and sums", "known_error": "In our tests of r²SCAN on insulators without moments, the highest optical frequency at Γ, without any longitudinal shift, was typically 1.3% from the measured one (91 crystals) and the entropy at 298 K 1.2% (62), with nine in ten within about 6 and 4%, but one soft polar mode was 30% too low."}, "notes": ["The force constants are from frozen waves at 4 distinct wavevectors, on a superlattice that is at least 12 Å across.", "The LO–TO splitting is from Born charges and ε∞ found by perturbation theory with r²SCAN.", "The optical frequencies at Γ are without the shift of the longitudinal modes.", "The sums over the modes are given whether or not the crystal survives to each temperature, and leave out anharmonicity and thermal expansion.", "An instability between the calculated wavevectors could be missed, as could a weak one to a uniform strain.", "The Debye temperature is that of a Debye spectrum with the same mean frequency, and can lie far from the usual one, which rests on the sound waves.", "The dispersion's lines are in the reciprocal axes of the conventional cell, and run from Γ up to the wave that doubles the primitive cell. A point with * is interpolated, which is least sure for the lowest branches, and can make a real mode imaginary. At ζ = 0 the longitudinal modes have their shift for that direction.", "The remaining notes are on the crystal's structure and ground state.", "The gap in r²SCAN is typically 20 to 30% too narrow, by our tests."], "values": {"has_imaginary_modes": false, "highest_frequency_cm-1": 498, "optical_frequencies_at_gamma_cm-1": [53, 67, 69, 69, 70, 70, 72, 78, 78, 84, 84, 85, 94, 94, 113, 113, 114, 114, 139, 147, 147, 147, 155, 160, 160, 166, 166, 169, 169, 176, 177, 186, 186, 195, 195, 201, 203, 203, 212, 214, 214, 214, 217, 217, 226, 226, 234, 234, 245, 245, 258, 258, 272, 276, 276, 286, 290, 297, 305, 308, 312, 312, 316, 459, 459, 468, 477, 477, 478], "highest_longitudinal_frequency_at_gamma_cm-1": 495, "frequencies_at_zone_boundary_cm-1": {"M": [42, 42, 44, 49, 61, 62, 67, 67, 73, 74, 78, 78, 82, 85, 92, 94, 97, 97, 104, 111, 120, 141, 141, 147, 147, 155, 157, 163, 167, 172, 172, 175, 177, 185, 186, 192, 192, 195, 198, 204, 206, 206, 210, 214, 219, 220, 225, 228, 234, 238, 241, 241, 254, 257, 266, 276, 279, 286, 291, 295, 296, 302, 304, 312, 314, 315, 460, 469, 473, 474, 479, 483], "A": [48, 48, 49, 49, 67, 67, 68, 68, 71, 71, 87, 87, 88, 88, 94, 94, 110, 110, 115, 115, 120, 120, 135, 135, 153, 153, 158, 158, 162, 162, 166, 166, 174, 174, 189, 189, 191, 191, 195, 195, 213, 213, 214, 214, 218, 218, 228, 228, 238, 238, 250, 250, 260, 260, 263, 263, 285, 285, 288, 288, 291, 291, 300, 300, 319, 319, 469, 469, 469, 469, 497, 497], "L": [50, 50, 57, 57, 63, 63, 67, 67, 73, 73, 80, 80, 88, 88, 100, 100, 109, 109, 110, 110, 123, 123, 134, 134, 153, 153, 157, 157, 161, 161, 172, 172, 181, 181, 184, 184, 191, 191, 193, 193, 207, 207, 215, 215, 224, 224, 234, 234, 238, 238, 247, 247, 257, 257, 263, 263, 283, 283, 290, 290, 293, 293, 298, 298, 319, 319, 469, 469, 470, 470, 495, 495]}, "dispersion_cm-1": {"(ζ, 0, 0)": {"ζ = 0": [0, 0, 0, 53, 67, 69, 69, 70, 70, 72, 78, 78, 84, 84, 85, 94, 94, 113, 114, 114, 115, 139, 147, 147, 152, 155, 160, 166, 166, 169, 169, 176, 177, 186, 186, 187, 195, 197, 201, 203, 203, 212, 214, 214, 217, 217, 220, 226, 234, 234, 244, 245, 245, 258, 272, 275, 275, 286, 289, 290, 297, 305, 308, 312, 313, 316, 459, 468, 477, 477, 478, 480], "ζ = 1/4*": [24, 25, 41, 52, 62, 65, 66, 69, 71, 72, 75, 78, 82, 88, 90, 94, 95, 104, 107, 116, 119, 139, 145, 147, 150, 156, 158, 165, 167, 169, 170, 176, 177, 185, 186, 191, 195, 196, 198, 203, 204, 210, 212, 214, 217, 220, 222, 226, 236, 238, 239, 243, 249, 258, 271, 274, 277, 286, 290, 293, 296, 303, 306, 312, 314, 315, 460, 469, 474, 476, 479, 482], "ζ = 1/2": [42, 42, 44, 49, 61, 62, 67, 67, 73, 74, 78, 78, 82, 85, 92, 94, 97, 97, 104, 111, 120, 141, 141, 147, 147, 155, 157, 163, 167, 172, 172, 175, 177, 185, 186, 192, 192, 195, 198, 204, 206, 206, 210, 214, 219, 220, 225, 228, 234, 238, 241, 241, 254, 257, 266, 276, 279, 286, 291, 295, 296, 302, 304, 312, 314, 315, 460, 469, 473, 474, 479, 483]}, "(ζ, ζ, 0)": {"ζ = 0": [0, 0, 0, 53, 67, 69, 69, 70, 70, 72, 78, 78, 84, 84, 85, 94, 94, 113, 114, 114, 115, 139, 147, 147, 152, 155, 160, 166, 166, 169, 169, 176, 177, 186, 186, 187, 195, 197, 201, 203, 203, 212, 214, 214, 217, 217, 220, 226, 234, 234, 244, 245, 245, 258, 272, 275, 275, 286, 289, 290, 297, 305, 308, 312, 313, 316, 459, 468, 477, 477, 478, 480], "ζ = 1/3*": [43, 48, 51, 51, 55, 55, 66, 67, 67, 78, 78, 81, 88, 88, 90, 95, 95, 96, 105, 105, 120, 140, 140, 146, 151, 151, 153, 165, 165, 173, 176, 177, 177, 179, 190, 192, 192, 195, 200, 205, 205, 206, 206, 217, 217, 223, 226, 230, 230, 240, 240, 244, 244, 266, 274, 274, 275, 287, 287, 294, 296, 303, 303, 312, 315, 315, 461, 470, 470, 477, 477, 483], "ζ = 1/2": [42, 42, 44, 49, 61, 62, 67, 67, 73, 74, 78, 78, 82, 85, 92, 94, 97, 97, 104, 111, 120, 141, 141, 147, 147, 155, 157, 163, 167, 172, 172, 175, 177, 185, 186, 192, 192, 195, 198, 204, 206, 206, 210, 214, 219, 220, 225, 228, 234, 238, 241, 241, 254, 257, 266, 276, 279, 286, 291, 295, 296, 302, 304, 312, 314, 315, 460, 469, 473, 474, 479, 483]}, "(0, 0, ζ)": {"ζ = 0": [0, 0, 0, 55, 69, 69, 70, 70, 70, 72, 78, 78, 84, 84, 85, 94, 94, 113, 113, 114, 114, 139, 147, 147, 150, 160, 160, 161, 166, 166, 169, 175, 177, 186, 186, 195, 195, 201, 203, 203, 207, 214, 214, 214, 217, 217, 226, 226, 234, 234, 245, 245, 249, 258, 258, 272, 275, 275, 288, 290, 298, 305, 312, 312, 316, 319, 459, 459, 477, 477, 478, 495], "ζ = 1/4*": [34, 36, 56, 57, 58, 59, 63, 70, 72, 78, 79, 82, 86, 88, 91, 92, 93, 112, 113, 114, 115, 132, 144, 145, 152, 157, 157, 161, 162, 164, 165, 170, 180, 186, 186, 191, 192, 198, 199, 202, 211, 213, 214, 214, 217, 217, 222, 226, 233, 235, 246, 252, 254, 257, 264, 265, 279, 281, 288, 289, 298, 300, 302, 308, 318, 319, 462, 463, 475, 475, 486, 497], "ζ = 1/2": [48, 48, 49, 49, 67, 67, 68, 68, 71, 71, 87, 87, 88, 88, 94, 94, 110, 110, 115, 115, 120, 120, 135, 135, 153, 153, 158, 158, 162, 162, 166, 166, 174, 174, 189, 189, 191, 191, 195, 195, 213, 213, 214, 214, 218, 218, 228, 228, 238, 238, 250, 250, 260, 260, 263, 263, 285, 285, 288, 288, 291, 291, 300, 300, 319, 319, 469, 469, 469, 469, 497, 497]}}, "density_of_states": {"bin_width_cm-1": 25, "percent_of_modes": [0, 2, 11, 10, 6, 4, 11, 10, 10, 7, 6, 9, 5, 0, 0, 0, 0, 0, 5, 4]}, "mean_frequency_cm-1": 201, "mean_frequency_by_element_cm-1": {"La": 101, "Be": 438, "In": 128, "S": 220}, "debye_temperature_of_the_mean_frequency_K": 386, "widest_gap_cm-1": 140, "branch_groups": [{"branches": 66, "range_cm-1": [0, 319], "kinetic_energy_percent": {"S": 63, "La": 27}}, {"branches": 6, "range_cm-1": [459, 498], "kinetic_energy_percent": {"Be": 87, "S": 12}}], "zero_point_energy_meV_per_atom": 37.4, "vibrational_free_energy_meV_per_atom": {"50 K": 37, "100 K": 33, "200 K": 16, "298 K": -12, "600 K": -138, "1000 K": -364}, "vibrational_entropy_J_per_K_mol_atoms": {"50 K": 3.5, "100 K": 10.4, "200 K": 22.5, "298 K": 31.2, "600 K": 47.7, "1000 K": 60.3}, "isochoric_heat_capacity_J_per_K_mol_atoms": {"50 K": 6.4, "100 K": 13.9, "200 K": 20.5, "298 K": 22.7, "600 K": 24.3, "1000 K": 24.7}, "isochoric_specific_heat_at_298_K_J_per_g_K": 0.356, "mean_on_site_force_constant_N_per_m": {"La": 108, "Be": 107, "In": 144, "S": 101}, "rms_displacement_along_one_axis_at_298_K_Å": {"La": 0.098, "Be": 0.104, "In": 0.09, "S": 0.097}, "rms_displacement_along_one_axis_at_0_K_Å": {"La": 0.039, "Be": 0.071, "In": 0.038, "S": 0.053}, "rms_displacement_by_axis_at_298_K_Å": {"La": {"c": 0.107, "perpendicular to c": 0.092}, "Be": {"c": 0.097, "perpendicular to c": 0.107}, "In": {"c": 0.078, "perpendicular to c": 0.096}, "S": {"c": 0.097, "perpendicular to c": 0.096}}}, "structure": {"cell": {"a": 10.202, "c": 6.213}, "sites": [["La", "6c", 0.1416, 0.3947, 0], ["Be", "2b", "1/3", "2/3", 0.4124], ["In", "2a", 0, 0, 0.2943], ["S", "2b", "1/3", "2/3", 0.759], ["S", "6c", 0.0871, 0.2364, 0.5525], ["S", "6c", 0.1133, 0.5916, 0.282]], "relaxed_in": "r²SCAN", "starting_structure": "a calculated one from the Materials Project"}, "ground_state": {"method": "r²SCAN", "program": "dft", "energy_above_hull_meV_per_atom": 76, "magnetic_order": "none"}, "notes_on_the_results": {"notes": ["The zone's boundary is listed only where a wave doubles the cell. The softest mode there has 48% of its kinetic energy on La, 28% on S and 23% on In."]}, "run_times": {"this_property": ["r²SCAN single point (24 atoms, 72 k-points): 42 s on 4 vCPUs (AMD EPYC).", "r²SCAN single point, 108 runs: from 24 s (24 atoms, 72 k-points) to 90 s (48 atoms, 36 k-points) on 16 vCPUs (AMD EPYC), summing to 99 min.", "r²SCAN DFPT permittivity and Born charges with their ground state (24 atoms, 45 k-points, further k-points of its own for the field's response): 35 s on 16 vCPUs (AMD EPYC).", "phonopy, phonon spectrum and thermal properties from given force constants (24 atoms): 5 s on 4 vCPUs (AMD EPYC).", "phonopy, phonon density of states from given force constants (24 atoms): 3 s on 4 vCPUs (AMD EPYC).", "phonopy, phonon dispersion from given force constants (24 atoms): 2 s on 4 vCPUs (AMD EPYC).", "Together these used 27 vCPU-hours."]}}